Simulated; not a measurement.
{"formula": "RbAcPd2H6", "space_group": "C2/c", "property": "electric field gradients and quadrupole couplings", "method": {"name": "r²SCAN", "program": "dft", "known_error": "In our tests on 74 crystals, 83 quadrupole couplings of various elements lay typically 10% from the measured ones, and within 25% four times in five, though small ones can be far off."}, "notes": ["The gradients are for atoms at rest. Vzz is the tensor's principal value of largest size. A coupling is the size of eQVzz/h, for the isotope's tabulated quadrupole moment Q (Stone, IAEA, INDC(NDS)-0833, 2021). A site's number counts its element's sites in the structure's order.", "We haven't compared a gradient at Ac with measurement, so the known error doesn't cover it.", "Our tests had no ²H.", "The values leave out spin–orbit coupling.", "The remaining notes are on the crystal's structure and ground state.", "The gap in r²SCAN is typically 20 to 30% too narrow, by our tests."], "structure": {"cell": {"a": 9.607, "b": 9.099, "c": 8.501, "beta": 112.79}, "sites": [["Rb", "4e", 0, 0.0755, 0.25], ["Ac", "4e", 0, 0.5593, 0.25], ["Pd", "8f", 0.1836, 0.3227, 0.0994], ["H", "8f", 0.0082, 0.3393, 0.4501], ["H", "8f", 0.1442, 0.2037, 0.9206], ["H", "8f", 0.2458, 0.4322, 0.276]], "relaxed_in": "r²SCAN", "starting_structure": "a calculated one from the Alexandria database"}, "values": {"sites": {"Rb": {"Vzz_1e21_V_per_m2": 4.27, "asymmetry": 0.38, "Vzz_axis": "at 87° to the line to its nearest atom, an H", "isotope": "87Rb", "quadrupole_coupling_size_MHz": 13.8, "highest_NQR_line_MHz": 7.05}, "Ac": {"Vzz_1e21_V_per_m2": 15.2, "asymmetry": 0.31}, "Pd": {"Vzz_1e21_V_per_m2": null}, "H1": {"Vzz_1e21_V_per_m2": 0.56, "asymmetry": 0.14, "isotope": "2H", "quadrupole_coupling_size_MHz": 0.039, "highest_NQR_line_MHz": 0.031}, "H2": {"Vzz_1e21_V_per_m2": -0.42, "asymmetry": 0.46, "isotope": "2H", "quadrupole_coupling_size_MHz": 0.029, "highest_NQR_line_MHz": 0.025}, "H3": {"Vzz_1e21_V_per_m2": 0.7, "asymmetry": 0.32, "isotope": "2H", "quadrupole_coupling_size_MHz": 0.048, "highest_NQR_line_MHz": 0.04}}}, "ground_state": {"method": "r²SCAN", "program": "dft", "energy_above_hull_meV_per_atom": 61, "magnetic_order": "none"}, "notes_on_the_results": {"notes": ["In 10²¹ V/m², Vzz comes out as +26.5 (asymmetry 0.02) at Pd. That isn't given as a value, since it's what is left of large parts that cancel, on which our codes have disagreed."]}, "run_times": {"this_property": ["r²SCAN single point with electric field gradients (20 atoms, 147 k-points): 13 s on 16 vCPUs (Intel Xeon)."]}}